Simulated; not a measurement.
{"fragment": "Rh(cyclo[CH2CH2CHCHCH2CHCHCH])", "formula": "RhC8H11", "covered_by": "N*, 4 in the cell, or 4.0 a nm²", "face": "Rh(111)", "about": "Part of a network of reactions for the thermal atomic layer deposition of Rh on itself. The slab was cut from the crystal at rev-vdW-DF2's lattice (a = 3.811 Å), and is 6.6 Å thick, with its lowest 50% of atoms held. In rev-vdW-DF2's tests of this slab with Cl, CO and an adatom, a finer k-mesh than the energies' moved an energy of adsorption by up to 0.01 eV (0.6%), a wider cell (where the site was the same) by 0.04 eV (2.1%), and more held layers by 0.06 eV (3.0%), where the percentages are of those energies' mean size. The clean slab has no moment in rev-vdW-DF2, but r²SCAN+rVV10 has a magnetic state that is 3 meV an atom lower, which isn't used.", "method": "Plane-wave PAW DFT in our DFT code. rev-vdW-DF2 made the structures and vibrations, from starts that learned potentials proposed, and r²SCAN+rVV10, optB88-vdW and RPBE are single points on those structures. optB88-vdW is close kin to rev-vdW-DF2, so their agreement shows little. RPBE has no dispersion, so it binds large fragments too weakly, to the slab and to each other. A star marks what is adsorbed. Energies are electronic, with no zero-point energy unless they say so. PET-MAD ran with D3 dispersion. The slab is Rh64, with its lowest 32 atoms held, in a cell of 1.01 nm² by 25 Å, with a dipole correction. Its k-mesh is 2×2 shifted for structures and 3×3 shifted for energies, which are extrapolated from a Gaussian smearing of 0.2 eV. Each energy had a search for lower electronic states. rev-vdW-DF2's also tested for a magnet, and the other methods have spin only where it found one. In a bond or a structure the slab's atoms are marked (s) and the layer's (l), and z is from the slab's highest atom under the layer alone. Atoms count as bonded within 1.22 times the sum of their covalent radii plus 0.1 Å, and hollows of different stacking aren't told apart. Wavenumbers are with the slab held still, so by the reduced mass the stretch of a bond to one of its atoms is too low, by up to about half where that atom is much the lighter. The layer is held still too, so the stretch of a heavy atom's bond to one of its light atoms can be several times too low. The layer's copies are spectators, and whatever the equation names is added to them. Every structure has that same count, which stay whole on the slab but are arranged anew, and its energy is taken against the layer alone, as its own search arranged it, which needn't be the lowest way. What is added can squeeze the spectators into the rest of a small cell, which can cost more than on a wide face at this coverage. Only a metal atom that is added, bare or in a complex, may bond to spectators, and not if one of its ligands is their like. Any other bond to one counts as another species, and so as another step. Whether such a layer would form, or last at a process's temperature, isn't tested here.", "the_layer_alone_in_rev-vdW-DF2": {"copies_by_their_bonds": {"N to 3 Rh": 4}}, "known_errors": ["Against 9 binding energies of H, O and small molecules on Ru, Rh and Ir, derived from measurements, the mean absolute error was 0.33 eV (29% of the mean size) in rev-vdW-DF2, 0.49 (43%) in r²SCAN+rVV10, 0.33 (29%) in optB88-vdW and 0.29 (25%) in RPBE. In rev-vdW-DF2, all of them were too strong. RPBE's error is mostly that of NH₃ and two alkanes, which it binds too weakly or not at all. In rev-vdW-DF2, 7 differences between them of over 0.2 eV (0.61 on average) were 25% off, and 100% had the right sign. So rev-vdW-DF2 missed our pass mark (0.2 eV and 25%, with differences under 50% off and 85% right in sign). Trends between faces are barely tested. No measured case had a halogen, a precursor or a large ligand, or was on Mo or a compound.", "In all 26 whole reactions that were checked against tabulated enthalpies (of metal halides, carbonyls and RuO₄), all four methods put the way from the gaseous precursor to the film too far uphill, by a mean 1.6 to 1.9 eV a molecule (47% to 57% of the mean size). Their spread doesn't show this error, and how it's shared among the steps is unknown.", "That check is of clean faces. Among spectators only two values were checked, water's binding among O on Ru and CO's barrier to burning among O on Rh (with 0.44 of a layer, against the measured 0.5), and the mean absolute error was 0.18 eV (20% of the mean size) in rev-vdW-DF2, 0.33 (37%) in r²SCAN+rVV10, 0.18 (21%) in optB88-vdW and 0.27 (30%) in RPBE. These are too few for a pass.", "A lower arrangement may exist. A fragment that is no step's reactant has seldom had such a start.", "Of 161 random states and tops on covered faces, a search twice as long from another seed found one lower by over 0.1 eV for 29 (18%), by 1.12 eV at most, and only a higher one for 25. It found one for 1 of the 2 that had none.", "In 14 random cases with no spin in the narrower cells, VASP's r²SCAN+rVV10 gave the saddles' heights over their two ends within 0.008 eV of this program's on average (1.0% of their mean size), and 0.04 eV at worst."], "search": "The learned potential PET-MAD relaxed 56 starts, and then 32 changes to the lowest. Some were set aside, as it broke up (8 starts). Another learned potential relaxed the lowest again. DFT relaxed 5 of the proposed structures.", "reaction": "Rh(solid) + 8 CH4(g) → Rh(cyclo[CH2CH2CHCHCH2CHCHCH])* + 10.5 H2(g)", "its_energy_eV": {"covered": {"rev-vdW-DF2": 7.36, "r²SCAN+rVV10": 8.21, "optB88-vdW": 7.25, "RPBE": 9.7, "range": "2.45 eV, 30% of their mean size (0.96 eV without RPBE)", "signs": "agree"}, "clean": {"rev-vdW-DF2": 7.37, "r²SCAN+rVV10": 8.21, "optB88-vdW": 7.26, "RPBE": 9.61}}, "rise_from_the_clean_face_eV": {"rev-vdW-DF2": -0.02, "r²SCAN+rVV10": 0.0, "optB88-vdW": -0.01, "RPBE": 0.09, "range": "0.11 eV, of values near zero (0.02 eV without RPBE)", "signs": "too near zero to tell"}, "in_rev-vdW-DF2": {"bonded": "Rh to 3 Rh; Rh to a spectator's N", "bonded_on_the_clean_face": "Rh to 3 Rh", "bonds_to_the_slab_Å": {"Rh1–Rh(s)": [2.73, 2.73, 2.77]}, "own_bonds_Å": {"Rh1–C2": 2.16, "Rh1–C4": 2.33, "C2–C4": 1.41, "C4–C6": 1.52, "Rh1–C9": 2.24, "C6–C9": 1.51, "Rh1–C11": 2.22, "C9–C11": 1.4, "C11–C13": 1.51, "C13–C16": 1.53, "Rh1–C19": 2.17, "C2–C19": 1.43, "C16–C19": 1.52}, "bader_charge_e": 0.64, "bader_charges_e": {"Rh1": 0.5, "C2": -0.08, "C4": -0.09, "C6": 0.06, "C9": -0.08, "C11": -0.07, "C13": 0.06, "C16": 0.06, "C19": -0.08}, "work_function_eV": {"the_layer_alone": 5.8, "with_it": 4.11}, "wavenumbers_cm-1": "38 47 61 81 108 149 177 209 264 280 299 318 333 388 468 513 554 658 676 778 783 830 835 855 869 897 944 959 969 982 1028 1059 1125 1134 1173 1192 1210 1235 1266 1289 1329 1345 1369 1408 1421 1427 1461 1466 1494 2901 2959 2962 2969 3001 3012 3016 3032 3035 3046 3058", "to_the_nearest_spectators_Å": ["Rh1–N(l) 1.95", "H3–N(l) 2.39", "H10–N(l) 2.96"], "structure_Å": "Rh1 0.00 0.00 2.21; C2 -1.21 -1.31 3.43; H3 -2.06 -1.72 2.88; C4 0.00 -2.03 3.35; H5 -0.03 -2.94 2.75; C6 1.28 -1.74 4.11; H7 1.98 -2.57 3.95; H8 1.13 -1.64 5.20; C9 1.80 -0.50 3.44; H10 2.61 -0.66 2.72; C11 1.43 0.83 3.68; H12 2.02 1.58 3.13; C13 0.63 1.38 4.84; H14 0.29 2.39 4.55; H15 1.29 1.52 5.72; C16 -0.58 0.52 5.20; H17 -1.28 1.11 5.80; H18 -0.28 -0.34 5.82; C19 -1.30 0.03 3.95; H20 -2.23 0.54 3.71; Rh(s) -0.03 -1.54 -0.10; Rh(s) -1.42 0.77 0.01; Rh(s) 1.35 0.78 -0.03; N(l) -0.04 1.61 1.12; N(l) -2.74 -3.11 1.05; N(l) 2.66 -3.10 1.06"}, "run_times": ["a search for a fragment's layers with the learned potential PET-MAD (84 atoms): 974 s on 16 vCPUs (AMD EPYC).", "anneals by molecular dynamics, and relaxations with a learned potential, and not DFT (68 atoms): 95 s on one shared H100.", "relaxations with a learned potential, and not DFT, 2 runs (68 to 88 atoms): 1 s each on one shared H100.", "rev-vdW-DF2 relaxation of a slab in our DFT code, 9 runs (68 to 88 atoms): 28 to 560 s each on 16 vCPUs (AMD EPYC, Intel Xeon).", "rev-vdW-DF2 single point on a slab in our DFT code, with a search for lower electronic states, 4 runs (68 to 88 atoms): 26 to 397 s each on 16 vCPUs (AMD EPYC).", "a search for a fragment's poses with the learned potential PET-MAD (84 atoms): 542 s on 16 vCPUs (AMD EPYC).", "a search for a fragment's poses among spectators with the learned potential PET-MAD (88 atoms): 354 s on 16 vCPUs (AMD EPYC).", "r²SCAN+rVV10 single point on a slab in our DFT code, with a search for lower electronic states, 2 runs (68 to 88 atoms): 151 to 177 s each on 16 vCPUs (AMD EPYC).", "optB88-vdW single point on a slab in our DFT code, with a search for lower electronic states, 2 runs (68 to 88 atoms): 60 s each on 16 vCPUs (Intel Xeon).", "RPBE single point on a slab in our DFT code, with a search for lower electronic states, 2 runs (68 to 88 atoms): 46 to 93 s each on 16 vCPUs (AMD EPYC, Intel Xeon).", "rev-vdW-DF2 force constants of an adsorbate by finite differences in our DFT code, 4 runs (88 atoms): 559 to 1,474 s each on 16 vCPUs (AMD EPYC, Intel Xeon)."]}